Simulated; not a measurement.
{"formula": "SrSiS3", "space_group": "P2_1/c", "property": "spin–orbit splittings at the band edges", "method": {"name": "r²SCAN with spin–orbit coupling", "program": "dft", "known_error": "In our tests on 11 semiconductors with no atom heavier than tellurium, r²SCAN's split-off energies were typically 5% under the measured ones (in Carrier and Wei, arXiv:cond-mat/0403409), while its gaps are usually too narrow, and its spin splittings have had only one test against measurement (Sakano et al., arXiv:1205.3005)."}, "notes": ["The bands, and so the gap, were made self-consistent with spin–orbit coupling, with no atom moved.", "The crystal has an inversion, which with time reversal keeps every level twofold, so no band's spins are split.", "Coordinates of k are in the reciprocal axes of the conventional cell.", "The remaining notes are on the crystal's structure and ground state.", "The gap in r²SCAN+rVV10 is typically 20 to 30% too narrow, by our tests."], "caution": "The crystal's structure or ground state is in some doubt; see the notes after the results.", "values": {"r²SCAN_gap_without_the_coupling_eV": 3.49, "r²SCAN_gap_with_the_coupling_eV": 3.49, "valence_top_at": "zone-boundary point k = (0.5, 0, 0)", "conduction_bottom_at": "Γ", "valence_spin_splitting_meV": 0, "valence_spin_splitting_coefficient_α_eV_Å": 0, "conduction_spin_splitting_meV": 0, "conduction_spin_splitting_coefficient_α_eV_Å": 0}, "structure": {"cell": {"a": 5.857, "b": 8.29, "c": 11.745, "beta": 109.4}, "sites": [["Sr", "4e", 0.1456, 0.1698, 0.1891], ["Si", "4e", 0.1143, 0.6077, 0.0975], ["S", "4e", 0.0409, 0.1667, 0.9109], ["S", "4e", 0.1954, 0.5614, 0.9341], ["S", "4e", 0.3634, 0.5331, 0.2582]], "relaxed_in": "r²SCAN+rVV10", "starting_structure": "a calculated one from the Alexandria database"}, "ground_state": {"method": "r²SCAN+rVV10", "program": "dft", "energy_above_hull_meV_per_atom": 91, "magnetic_order": "none"}, "notes_on_the_results": {"notes": ["Without the coupling, neither edge is a threefold level that lies clear of the other bands, so no split-off energy is given.", "The remaining notes are on the crystal's structure and ground state.", "Started from a learned potential's guess instead, DFT relaxes the crystal into another form, with space group P2_1/c and 25.17 Å³ per atom, which is 10 meV per atom lower, and which the energy above the hull doesn't count."]}, "run_times": {"this_property": ["r²SCAN single point (20 atoms, 16 k-points): 13 s on 4 vCPUs (Intel Xeon).", "r²SCAN single point (20 atoms, 84 k-points): 11 s on 16 vCPUs (Intel Xeon).", "r²SCAN single point with band energies, 2 runs (20 atoms, 16 k-points): 11 s (bands at 28 k-points) and 20 s (bands at 54 k-points) on 16 vCPUs (Intel Xeon).", "r²SCAN+SOC single point with band energies (20 atoms, 16 k-points, with a search for the band edges over many further k-points): 37 s on 16 vCPUs (Intel Xeon).", "Together these used 22 vCPU-minutes."]}}